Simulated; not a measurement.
{"formula": "Gd2Rh5B4", "space_group": "Fmmm", "property": "orbital make-up of the electronic states", "method": {"name": "r²SCAN, with Löwdin's projections of the states", "program": "our DFT code", "known_error": "In our tests on 61 crystals, our DFT code and VASP agreed within 0.05 eV on a centre and 1 point on a share nine times in ten, but another choice of orbitals often changes a share by 10 to 60% of itself, and typically moves a centre by 0.1 eV, or by 0.3 for an early metal's d and 0.7 for a metal's p."}, "notes": ["Our DFT code projects the states on free atoms' orbitals, made orthogonal by Löwdin's method, and our own script averages over energy, so counts and shares are approximate.", "A shell's centre is the mean energy of the middle 80% of its filled states, over all its element's atoms, and its marks are the means around their 10% and 90% points. Its count includes its share of the bonds, so a formally empty shell has one too.", "r²SCAN puts Gd's filled 4f states about 3 eV too high, and its empty ones too low.", "Energies are from the Fermi level, and states are counted down to −12 eV, or −17 for Gd 5d and B 2p. A shell may have gaps between its marks, so its centre is a mean and needn't be a level. Weight in a distant band can pull a mark far out, and the centre too.", "Densities of states are of both spins, and are converged to about 5%, except beside narrow peaks and in dips. Those at the Fermi level are averaged over about 0.1 eV, so beside a steep edge they take in its tail.", "The rest of the states lies in shells that aren't named, such as most elements' outer s, or in no orbital, as between the atoms. Most metals' empty p shells aren't projected on, so their neighbours' counts and shares take in part of that weight.", "The d shell of Gd is wide enough to take in part of the neighbours' states, so its weight in the filled states and at the Fermi level can be too high.", "These states are calculated without spin–orbit coupling, which would split Gd 4f.", "The remaining notes are on the crystal's structure and ground state.", "r²SCAN can choose the wrong magnetic order in a metal."], "structure": {"cell": {"a": 5.444, "b": 9.757, "c": 11.285}, "sites": [["Gd", "8i", 0, 0, 0.3566], ["Rh", "4a", 0, 0, 0], ["Rh", "8e", 0.25, 0.25, 0], ["Rh", "8f", 0.25, 0.25, 0.25], ["B", "16m", 0, 0.1574, 0.132]], "relaxed_in": "r²SCAN", "starting_structure": "a calculated one, made by putting other elements into a structure from the Materials Project or the Crystallography Open Database and relaxing it with the learned potential PET-OMat"}, "values": {"filled_shells": {"Gd 5d": {"electrons_per_atom": 2.0, "centre_eV": -3.22, "lower_mark_eV": -7.5, "upper_mark_eV": -0.5}, "Gd 4f": {"electrons_per_atom": 7.1, "centre_eV": -5.6, "lower_mark_eV": -5.7, "upper_mark_eV": -5.4}, "Rh 4d": {"electrons_per_atom": 8.1, "centre_eV": -3.77, "lower_mark_eV": -6.6, "upper_mark_eV": -1.7}, "B 2p": {"electrons_per_atom": 2.4, "centre_eV": -4.34, "lower_mark_eV": -6.6, "upper_mark_eV": -1.2}}, "states_at_the_fermi_level_per_eV_per_atom": 0.28, "mean_states_per_eV_per_atom_in_ranges_from_the_fermi_level": {"−1.5 to 0 eV": 0.32, "−0.3 to 0 eV": 0.24, "0 to 0.3 eV": 0.32, "0 to 1.5 eV": 0.82}, "shares_at_the_fermi_level_percent": {"Rh 4d": 36, "Gd 5d": 35, "B 2p": 18, "Gd 4f": 2, "the rest": 9}, "states_at_the_fermi_level_per_eV_per_atom_of_its_element": {"Gd 5d": 0.54, "Gd 4f": 0.029, "Rh 4d": 0.22, "B 2p": 0.14}}, "ground_state": {"method": "r²SCAN", "program": "our DFT code", "energy_above_hull_meV_per_atom": 0, "magnetic_order": "ferromagnetic"}, "notes_on_the_results": {"notes": ["Within 1.5 eV of the Fermi level the density of states, per eV and atom and averaged over about 0.1 eV, is highest (3.24) at the upper end of that range. Within 1.5 eV of the Fermi level it is lowest (0.15) at −0.55 eV."]}, "run_times": {"this_property": ["Our DFT code, r²SCAN single point with density of states (11 atoms, 8×8×8 k-mesh, 15×15×15 k-mesh for the density of states, spin-polarised): 1.9 min on 16 vCPUs (Intel Xeon)."]}}